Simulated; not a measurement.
{"formula": "Cs2SrCrCl6", "space_group": "I4/mmm", "property": "band gap", "method": {"name": "HSE06, without phonons or spin–orbit coupling", "program": "dft", "known_error": "In our tests on 44 magnetic insulators of 3d metals, HSE06 missed the measured gap, mostly an edge of absorption, by 0.7 eV on average, and was usually too wide."}, "notes": ["Whether the gap is direct is judged in the zone of the magnetic cell, which is twice as large as the crystal's primitive cell and folds its bands.", "Excitations within a partly filled d shell can absorb light far below this gap.", "The remaining notes are on the crystal's structure and ground state.", "r²SCAN+U+rVV10 can choose the wrong magnetic order, or give one to a crystal that really has none.", "With a U, an order of the d orbitals can distort a crystal far more than it really does."], "structure": {"cell": {"a": 7.395, "c": 11.06}, "sites": [["Cs", "4d", 0, 0.5, 0.25], ["Sr", "2a", 0, 0, 0], ["Cr", "2b", 0, 0, 0.5], ["Cl", "4e", 0, 0, 0.2532], ["Cl", "8h", 0.2697, 0.2697, 0]], "relaxed_in": "r²SCAN+U+rVV10 (U = 1 eV on Cr)", "starting_structure": "a calculated one from the Alexandria database"}, "values": {"band_gap_eV": 3.07, "gap_type": "indirect", "least_direct_gap_eV": 3.14, "sizes_of_the_largest_moments_within_atomic_spheres_μB": {"Cr": 3.46}}, "ground_state": {"method": "r²SCAN+U+rVV10", "program": "dft", "energy_above_hull_meV_per_atom": 27, "band_gap_eV": 1.37, "magnetic_order": "antiferromagnetic"}, "notes_on_the_results": {"notes": ["The remaining notes are on the crystal's structure and ground state.", "The crystal's relaxation began in space group Fm-3m with 10 atoms in the primitive cell, and didn't keep that symmetry.", "The spins lie 7.4 Å or more apart and hardly couple, so they would be paramagnetic at all but the lowest temperatures."]}, "run_times": {"this_property": ["HSE06 single point with band energies (20 atoms, 16 k-points, bands at 3 k-points, spin-polarised): 39 s on 32 vCPUs (Intel Xeon)."]}}